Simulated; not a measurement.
{"formula": "CaIr(BO3)2", "space_group": "R-3", "property": "a calculation that gave no result", "of": {"calculation": "magnetocrystalline anisotropy", "settings": {"functional": "r2SCAN", "self-consistent": false}}, "method": {"name": "magnetocrystalline anisotropy, for the crystal as relaxed in r²SCAN", "program": "dft"}, "notes": ["The remaining notes are on the crystal's structure and ground state.", "With spin–orbit coupling a gap in r²SCAN is usually too narrow, so it needn't be nearer the real one than the gap without.", "The magnetic orders were compared without spin–orbit coupling, which is strong on Ir, and can change which is lowest.", "r²SCAN can choose the wrong magnetic order, or give one to a crystal that really has none."], "caution": "The crystal's structure or ground state is in some doubt; see the notes after the results.", "structure": {"cell": {"a": 4.81, "c": 15.864}, "sites": [["Ca", "3a", 0, 0, 0], ["Ir", "3b", 0, 0, 0.5], ["B", "6c", 0, 0, 0.2363], ["O", "18f", 0.0273, 0.2987, 0.2397]], "relaxed_in": "r²SCAN", "starting_structure": "a calculated one from the Open Quantum Materials Database"}, "ground_state": {"method": "r²SCAN", "program": "dft", "energy_above_hull_meV_per_atom": 91, "magnetic_order": "antiferromagnetic"}, "notes_on_the_results": {"notes": ["The anisotropy is not settled, since second variation couldn't be solved, and self-consistent runs alone aren't made for an order of so low a symmetry. The finest k-mesh has 84 points, with a smearing of 0.05 eV.", "The remaining notes are on the crystal's structure and ground state.", "Without a U, the gap in r²SCAN of a compound with moments on an open d shell can be several times too narrow.", "Spin–orbit coupling takes the ground state's largest spin moment from 0.48 to 0.29 μB."]}, "run_times": {"this_calculation": ["r²SCAN single point with force-theorem magnetic anisotropy, stopped by an error (20 atoms, 84 k-points, spin-polarised): 35 s on 16 vCPUs (AMD EPYC).", "r²SCAN single point (20 atoms, 84 k-points, spin-polarised): 13 s on 16 vCPUs (AMD EPYC).", "pymatgen, Ewald sums of magnetic dipoles: 1 s on 4 vCPUs (AMD EPYC).", "Together these used 13 vCPU-minutes."]}}